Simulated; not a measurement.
{"molecule": "Ag(O2CH)", "what": "The cross section and rate for the ionisation of (formato)silver by electrons, with its polarisability, in the gas", "formula": "CHAgO2", "ligands": {"O2CH": "formato"}, "about": "Each species is calculated as one molecule in vacuum, in its lowest form found. Molecules are chosen to fill series, and some have never been made.", "series": ["The ions of M(O2CH), in the gas", "The ions of AgX, in the gas"], "method": {"structure": "The lowest form found of the neutral, a singlet, from starts that the learned potential OrbMol-v2 proposed. It was relaxed in ωB97X-D3(BJ), in PySCF.", "cross_section": "The binary-encounter-Bethe (BEB) model of Kim and Rudd (Phys. Rev. A 50, 3954), a formula with no fitted constant, on the binding and kinetic energies of Hartree–Fock orbitals from PySCF 2.15.1. Those are in def2-TZVP. The level with the largest share (100%) of the orbital that ωB97X-D3(BJ)'s ion lacks is moved to ωB97M-V's vertical ionisation energy, as is any that lies above that, and the others keep Hartree–Fock's energies, which are often too deep. The rates depend strongly on those levels, so they're rougher than the peak. It's the total over all the ions that a collision gives, but leaves out excitation followed by autoionisation. Orbitals of like energies are listed together. Atoms beyond Ne have that basis uncontracted, and SBKJC core potentials, after Huo and Kim (Chem. Phys. Lett. 319, 576). Ionisation from those cores is left out.", "on_G₀W₀'s_levels": "The same sum, on ωB97X-D3(BJ)'s orbitals in that basis, with their binding energies from PySCF's G₀W₀ (density-fitted, by analytic continuation), and with no level moved. Each estimates a band of the photoelectron spectrum, without spin–orbit coupling, though beyond about 20 eV a real band often breaks up into satellites. Levels that DFT puts deeper than 40 eV only keep DFT's energies, and are marked so. A level's make-up is Löwdin's, in the free atoms' orbitals.", "dipole_and_polarisability": "ωB97M-V without its VV10 term, in PySCF, with all electrons in x2c-TZVPPall and diffuse functions. The polarisability is the electronic part alone, from the dipole in small static fields."}, "checks_against_measurements": ["On 1 measured peak cross section of a transition metal's compound, BEB on Hartree–Fock's levels is off by 0.30 Å² (2.0%), but that is too few to judge. BEB on G₀W₀'s levels is off by 9.7%.", "The rates, and the cross sections away from the peak, aren't checked.", "On 23 measured first photoelectron bands of transition metals' compounds (mostly closed shells), G₀W₀ is off by a mean of 0.25 eV (2.6%) and at most 0.7 eV, which passes the limit of 5% that was set beforehand. Their deeper levels aren't checked.", "On 16 measured polarisabilities (of hydrides, halides, three metallocenes and OsO4), ωB97M-V is off by a mean of 0.31 Å³ (3.6%), which passes the limit of 6% that was set beforehand, as do its trends. It had no case like this one, so this counts as unchecked."], "vertical_ionisation_energy_eV": {"ωB97M-V": 9.74, "PBE0-D3(BJ)": 9.56, "r²SCAN-D4": 9.37, "B2GP-PLYP-D3(BJ)": 9.73, "CCSD(T)": 9.79}, "Hartree–Fock_orbitals_[binding_eV,kinetic_eV,electrons]": [[11.1, 61.7, 2], [11.1, 72.5, 2, "moved to the ionisation energy"], [11.5, 55.8, 2], [14.3, 80.2, 2], [14.7, 90.0, 6], [14.9, 90.5, 2], [15.8, 59.5, 2], [17.0, 64.9, 2], [17.9, 57.2, 2], [21.2, 48.4, 2], [34.7, 76.9, 2], [37.7, 68.2, 2], [75.2, 75.6, 6], [116.8, 50.5, 2], [308.3, 436.1, 2], [558.0, 794.4, 4]], "BEB_cross_section_Å²": {"10 eV": 0.0201, "12 eV": 0.277, "15 eV": 0.969, "20 eV": 2.81, "30 eV": 5.77, "50 eV": 8.56, "70 eV": 9.52, "100 eV": 9.76, "200 eV": 8.49, "500 eV": 5.4, "1000 eV": 3.38}, "its_peak": {"eV": 94, "Å²": 9.77}, "BEB_rate_coefficient_for_Maxwellian_electrons_m³_per_s": {"kT = 2 eV": {"value": 1.7e-16, "with_the_methods'_highest_and_lowest_ionisation_energies": [1.6e-16, 1.9e-16]}, "kT = 3 eV": {"value": 1.4e-15, "with_the_methods'_highest_and_lowest_ionisation_energies": [1.4e-15, 1.6e-15]}, "kT = 5 eV": {"value": 1e-14, "with_the_methods'_highest_and_lowest_ionisation_energies": [1e-14, 1.1e-14]}, "kT = 10 eV": {"value": 5.8e-14, "with_the_methods'_highest_and_lowest_ionisation_energies": [5.8e-14, 5.9e-14]}}, "on_G₀W₀'s_levels": {"G₀W₀_levels_[binding_eV,kinetic_eV,electrons,make-up]": [[9.8, 74.3, 2, "83% O 2p"], [10.4, 65.6, 2, "97% O 2p"], [10.6, 55.9, 2, "62% O 2p"], [12.9, 88.9, 6, "84% Ag 4d"], [13.2, 89.2, 4, "94% Ag 4d"], [14.4, 49.4, 2, "53% O 2p, 33% C 2p"], [15.2, 64.6, 2, "65% O 2p"], [15.9, 60.3, 2, "57% O 2p"], [19.1, 46.7, 2, "26% C 2p, 21% O 2p"], [29.4, 78.4, 2, "67% O 2s, 29% C 2p"], [32.2, 68.8, 2, "55% O 2s, 26% C 2s"], [65.6, 76.1, 6, "100% Ag 4p", "DFT's"], [103.4, 51.4, 2, "100% Ag 4s", "DFT's"], [282.0, 435.5, 2, "99% C 1s", "DFT's"], [522.0, 793.8, 4, "100% O 1s", "DFT's"]], "BEB_cross_section_Å²": {"10 eV": 0.0186, "12 eV": 0.42, "15 eV": 1.51, "20 eV": 3.83, "30 eV": 7.15, "50 eV": 10.2, "70 eV": 11.1, "100 eV": 11.3, "200 eV": 9.69, "500 eV": 6.1, "1000 eV": 3.8}, "its_peak": {"eV": 90, "Å²": 11.3}, "BEB_rate_coefficient_for_Maxwellian_electrons_m³_per_s": {"kT = 2 eV": 2.4e-16, "kT = 3 eV": 2.1e-15, "kT = 5 eV": 1.4e-14, "kT = 10 eV": 7.3e-14}, "agreement": "Its first level, at 9.75 eV, is within 1% of ωB97M-V's vertical ionisation energy. Its peak is 16% above that on Hartree–Fock's levels, and its rate at kT = 3 eV is 42% above theirs."}, "in_ωB97M-V": {"dipole_moment_D": 4.24, "mean_polarisability_Å³": 6.1}, "atoms_in_ωB97X-D3(BJ)_Å": "Ag 0.000 0.000 0.000; O -0.433 -1.962 1.123; C -0.662 -1.286 2.158; O -0.593 -0.032 2.225; H -0.944 -1.832 3.073", "run_times": ["ωB97X-D3(BJ) relaxations of a neutral species, with its vibrations, and its single points in four functionals and with spin–orbit coupling, and its ions at that structure, its Hartree–Fock orbitals and its dipole in small fields, in PySCF (5 atoms): 547 s on 4 vCPUs (AMD EPYC).", "ωB97X-D3(BJ) single points of a neutral and its cation, with the neutral's Hartree–Fock orbitals and G0W0 levels, in PySCF (5 atoms): 27 s on 4 vCPUs (AMD EPYC)."]}